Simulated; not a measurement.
{"formula": "Tm", "space_group": "P6_3/mmc", "property": "orbital make-up of the electronic states", "method": {"name": "r²SCAN, with Löwdin's projections of the states", "program": "our DFT code", "known_error": "In our tests on 61 crystals, our DFT code and VASP agreed within 0.05 eV on a centre and 1 point on a share nine times in ten, but another choice of orbitals often changes a share by 10 to 60% of itself, and typically moves a centre by 0.1 eV, or by 0.3 for an early metal's d and 0.7 for a metal's p."}, "notes": ["Our DFT code projects the states on free atoms' orbitals, made orthogonal by Löwdin's method, and our own script averages over energy, so counts and shares are approximate.", "A shell's centre is the mean energy of the middle 80% of its filled states, over all its element's atoms, and its marks are the means around their 10% and 90% points. Its count includes its share of the bonds, so a formally empty shell has one too.", "Energies are from the Fermi level, and states are counted down to −17 eV. A shell may have gaps between its marks, so its centre is a mean and needn't be a level. Weight in a distant band can pull a mark far out, and the centre too.", "Densities of states are of both spins, and are converged to about 5%, except beside narrow peaks and in dips. Those at the Fermi level are averaged over about 0.1 eV, so beside a steep edge they take in its tail.", "The rest of the states lies in shells that aren't named, such as most elements' outer s, or in no orbital, as between the atoms. Most metals' empty p shells aren't projected on, so their neighbours' counts and shares take in part of that weight.", "The d shell of Tm is wide enough to take in part of the neighbours' states, so its weight in the filled states and at the Fermi level can be too high.", "The remaining notes are on the crystal's structure and ground state.", "Tm is calculated as trivalent, with its 4f electrons held in the core, so their moment and levels are left out. Its PAW file is pslibrary's, regenerated with an added f projector that was set by agreement with VASP.", "r²SCAN can give a metal moments that are too large, or that the real one lacks, and can choose the wrong order."], "structure": {"cell": {"a": 3.529, "c": 5.669}, "sites": [["Tm", "2c", "1/3", "2/3", 0.25]], "relaxed_in": "r²SCAN", "starting_structure": "a measured one from the Crystallography Open Database"}, "values": {"filled_shells": {"Tm 5d": {"electrons_per_atom": 2.0, "centre_eV": -1.11, "lower_mark_eV": -2.5, "upper_mark_eV": -0.3}}, "states_at_the_fermi_level_per_eV_per_atom": 0.85, "mean_states_per_eV_per_atom_in_ranges_from_the_fermi_level": {"−1.5 to 0 eV": 1.05, "−0.3 to 0 eV": 0.87, "0 to 0.3 eV": 0.87, "0 to 1.5 eV": 1.23}, "shares_at_the_fermi_level_percent": {"Tm 5d": 88, "the rest": 12}, "states_at_the_fermi_level_per_eV_per_atom_of_its_element": {"Tm 5d": 0.75}}, "ground_state": {"method": "r²SCAN", "program": "our DFT code", "energy_above_hull_meV_per_atom": 0, "magnetic_order_without_4f_moments": "ferromagnetic"}, "notes_on_the_results": {"notes": ["Within 1.5 eV of the Fermi level the density of states, per eV and atom and averaged over about 0.1 eV, is highest (1.82) at the upper end of that range. Within 1.5 eV of the Fermi level it is lowest (0.79) at −1.25 eV."]}, "run_times": {"this_property": ["Our DFT code, r²SCAN single point with density of states (2 atoms, 864 k-points, 5,292-point k-mesh for the density of states, spin-polarised): 26 s on 4 vCPUs (AMD EPYC)."]}}